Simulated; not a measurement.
{"formula": "MnNiRh14", "space_group": "P4/mmm", "property": "relaxed structure and formation energy", "method": {"name": "r²SCAN", "program": "dft", "known_error": "On magnetic metals in our tests, it missed measured formation enthalpies by 0.08 eV per atom and volumes by 2% on average. Its competing phases and elements may have used any of our builds. Put on one zero, their energies agreed within 0.13 meV per atom in nine of ten, but about one magnetic run in fifty ended in another state."}, "notes": ["A learned potential took the relaxation's first steps, and DFT finished it. No distortion of lower symmetry was looked for, except any that an order of spins or orbitals brings, so the crystal may be unstable against one.", "The hull is built from a list of measured and predicted phases of these elements, in the same method. Most of those were relaxed by a learned potential and then loosely by DFT, which in a few left the potential's cell as it was.", "In our tests the cohesive energies of 22 transition metals missed by 0.4 eV per atom on average, and a compound carries its elements' errors in proportion.", "The states at the Fermi level are averaged over about 0.1 eV.", "A label such as Rh1 counts that element's sites, in the structure's order.", "The formation energy is relative to antiferromagnetic δ-Mn (lower in r²SCAN than its usual form), ferromagnetic fcc Ni and fcc Rh.", "Our list of phases has no other structure of this formula, so none was compared.", "r²SCAN can give a metal moments that are too large, or that the real one lacks, and can choose the wrong order."], "values": {"formation_energy_eV_per_atom": -0.038, "energy_above_hull_meV_per_atom": 27, "cohesive_energy_eV_per_atom": 5.29, "band_gap_eV": 0.0, "states_at_fermi_level_per_eV_per_atom": 1.21, "unenhanced_sommerfeld_coefficient_mJ_per_K2_per_mol_of_atoms": 2.85, "density_g_per_cm3": 11.88, "volume_Å3_per_atom": 13.58, "magnetic_order": "ferrimagnetic", "kind_of_order_is_decided_in_this_method": true, "net_moment_μB_per_formula_unit": 0.66, "dimensions_of_bonding": 3, "is_polar": false, "nearest_neighbours_Å": {"Ni–Rh": 2.66, "Rh–Rh": 2.67, "Mn–Rh": 2.68}, "neighbours": {"Mn": "12 Rh at 2.68 Å [cuboctahedron]", "Ni": "12 Rh (8 at 2.66 and 4 at 2.68 Å) [cuboctahedron]", "Rh1, Rh2 and Rh3": "12 Rh at 2.68 to 2.69 Å [cuboctahedron]", "Rh4": "8 Rh at 2.67 Å, 2 Mn at 2.68 Å and 2 Ni at 2.68 Å [cuboctahedron]", "Rh5": "1 Ni at 2.66 Å, 10 Rh (4 at 2.67, 1 at 2.68 and 5 at 2.69 Å) and 1 Mn at 2.68 Å [cuboctahedron]"}, "shortest_distances_of_other_pairs_Å": {"Mn–Ni": 3.79}, "lowest_mixture_of_other_formulas": [{"formula": "MnRh7", "space_group": "Fm-3m", "share_of_atoms": 0.5, "formation_energy_eV_per_atom": -0.129, "structure_is_by_analogy": true}, {"formula": "Rh", "share_of_atoms": 0.422}, {"formula": "Ni4Rh", "space_group": "I4/m", "share_of_atoms": 0.078, "formation_energy_eV_per_atom": -0.002, "structure_is_from": "Alexandria"}], "energy_above_that_mixture_meV_per_atom": 27}, "structure": {"cell": {"a": 5.354, "c": 7.579}, "sites": [["Mn", "1a", 0, 0, 0], ["Ni", "1c", 0.5, 0.5, 0], ["Rh", "1b", 0, 0, 0.5], ["Rh", "1d", 0.5, 0.5, 0.5], ["Rh", "2e", 0, 0.5, 0.5], ["Rh", "2f", 0, 0.5, 0], ["Rh", "8r", 0.2511, 0.2511, 0.2483]], "relaxed_in": "r²SCAN", "before_relaxation": {"source": "a calculated one from the Alexandria database", "space_group": "P4/mmm", "cell": {"a": 5.41, "c": 7.659}, "sites": [["Mn", "1a", 0, 0, 0], ["Ni", "1c", 0.5, 0.5, 0], ["Rh", "1b", 0, 0, 0.5], ["Rh", "1d", 0.5, 0.5, 0.5], ["Rh", "2e", 0, 0.5, 0.5], ["Rh", "2f", 0, 0.5, 0], ["Rh", "8r", 0.2503, 0.2503, 0.2478]]}}, "run_times": {"relaxation_and_ground_state": ["The learned potential PET-OMat, first guess at the structure, which DFT may not use (16 atoms): 7 s on 4 vCPUs (AMD EPYC).", "r²SCAN single point (16 atoms, 36 k-points, spin-polarised): 45 s on 4 vCPUs (Intel Xeon).", "r²SCAN relaxation, 3 runs (spin-polarised): from 17 s (16 atoms, 245 k-points, 4 steps) to 23 s (32 atoms, 5×5×5 k-mesh, 4 steps) on 16 vCPUs, summing to 63 s.", "r²SCAN single point, 2 runs (16 atoms, 216 k-points, spin-polarised, light settings): 43 to 48 s each on 4 vCPUs (Intel Xeon).", "r²SCAN single point, 9 runs (spin-polarised): from 19 s (16 atoms, 256 k-points, light settings) to 65 s (32 atoms, 108 k-points, light settings) on 16 vCPUs, summing to 5.2 min.", "r²SCAN single point with band energies (16 atoms, 972 k-points, bands at 100 k-points, spin-polarised): 67 s on 16 vCPUs (Intel Xeon).", "Together these used 2.1 vCPU-hours."]}}